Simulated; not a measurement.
{"material": "amorphous Ge₃₆Si₃₁Te₃₃", "family": "selector and phase-change alloys", "design": {"base": "Te", "second": "Ge", "second_percent": 36, "third": "Si", "third_percent": 31, "fourth": null, "fourth_percent": 0}, "nominal_atomic_percent": {"Ge": 36.0, "Si": 31.0, "Te": 33.0}, "method": "One cell of this glass, which learned potentials quenched from the melt and DFT then relaxed. One cell's values scatter about the glass's. The melts were cooled under a load, which was chosen to bring six trial glasses near their measured densities. So fast a quench leaves more disorder than a real glass has, and the composition may really crystallise or unmix. VASP then calculated the cells in r²SCAN+rVV10 at one k-point, without spin. A cell counts as relaxed if no force is over 0.15 eV/Å. A learned potential proposes how the ions follow a strain or a field, and directions in which it slides are pinned. That can leave one cell's modulus a fifth too high. The moduli are Voigt's averages, an upper bound. Neighbours are counted within 0.4 Å of the sum of their covalent radii but not across four-membered rings, and their means are over the atoms. The mean bond length averages each kind of bond's median. The formation energy is from the elements' crystals and molecules, whose runs had their own cutoff and k-meshes, with no correction. The electrons' responses are plain r²SCAN's. The spectrum is of independent electrons on a finer mesh, with the empty bands raised by HSE06's shift. Tauc's line is fitted where α is 100,000 to 400,000 per cm. The index is at 1550 nm, from that spectrum alone. The index leaves out the defects' absorption, below the Tauc gap or under 0.25 eV in r²SCAN. A nearly gapless cell's index can be a fifth from the others'.", "check_against_measurements": {"summary": "Against measurements on chalcogenide films and glasses, this method's mean error, and its root-mean-square error in a change, were: density 3% low and 4% (32 cases, and 1 with no value); Young's modulus 14% low and 20% (32 cases); index 7% high and 11% (18 cases); dielectric constant κ 4% high and 24% (8 cases, and 2 with no value); Tauc gap 22% low and 29% (27 cases). Over amorphous materials of all sorts, they were 1% high and 2% for 50 bond lengths, and 1% high and 13% for 53 coordination numbers. Between like materials the Tauc gap did no better than predicting no change. There were too few cases to judge dielectric constant κ. No formation energy or thermal conductivity was compared.", "properties": {"density": {"bar": "met", "least_change_taken_as_resolved": "10%"}, "Young's modulus": {"bar": "missed, with an error in a change of 20%, against a bar of 13% and 44% for predicting no change", "least_change_taken_as_resolved": "22%"}, "refractive index": {"bar": "missed, with an error in a change of 11%, against a bar of 3.5% and 22% for predicting no change", "least_change_taken_as_resolved": "13%"}, "mean bond length": {"bar": "missed, with an error in a change of 2.7% among films, against a bar of 2% and 22% for predicting no change", "least_change_taken_as_resolved": "4%"}, "mean coordination number": {"bar": "missed, with an error in a change of 13% (15% among films), against a bar of 10% and 69% for predicting no change", "least_change_taken_as_resolved": "17%"}}, "failed": {"Tauc gap, between like materials": "an error in a change of 29%, against a bar of 9% and 24% for predicting no change"}}, "atoms_in_the_cell": {"Ge": 36, "Si": 31, "Te": 33}, "density_g_per_cm3": 4.767, "youngs_modulus_gpa": 49.416, "mean_coordination": 3.34, "mean_bond_length_angstrom": 2.511, "formation_energy_ev_per_atom": 0.118, "refractive_index": 4.489, "tauc_gap_ev": 0.48, "bulk_modulus_gpa": 34.29, "shear_modulus_gpa": 19.612, "hse06_gap_between_levels_at_gamma_ev": 0.52, "failures": ["It gave no response to a field. Its gap in r²SCAN is under 0.25 eV, which is too narrow for a finite field."], "structure_from_the_learned_potential": {"cubic_cell_side_angstrom": 13.979, "positions_angstrom": {"Ge": [[12.017, 6.554, 9.409], [10.792, 2.202, 0.616], [6.217, 7.284, 7.599], [3.661, 4.839, 5.275], [8.47, 6.649, 1.724], [1.037, 2.516, 7.19], [0.537, 9.815, 7.561], [6.544, 12.212, 3.707], [9.582, 11.945, 0.726], [5.569, 9.051, 9.302], [3.58, 9.851, 12.511], [6.882, 2.542, 4.979], [2.026, 6.69, 4.868], [3.838, 1.01, 9.719], [13.085, 8.324, 6.141], [9.018, 3.285, 3.892], [3.523, 11.091, 0.799], [6.382, 12.828, 12.758], [0.714, 11.764, 10.887], [0.564, 13.875, 12.295], [3.21, 13.494, 1.014], [8.227, 13.264, 11.176], [11.416, 6.686, 13.162], [1.129, 13.886, 2.3], [1.068, 10.652, 0.93], [8.717, 1.713, 8.472], [3.093, 8.997, 4.641], [9.88, 5.583, 8.387], [3.81, 0.495, 5.637], [5.698, 12.347, 7.934], [2.479, 5.196, 10.568], [13.462, 11.735, 8.741], [0.115, 9.412, 11.311], [5.229, 8.676, 3.151], [11.01, 11.232, 9.3], [10.734, 6.393, 2.531]], "Si": [[5.916, 4.731, 4.566], [10.484, 5.178, 4.537], [5.029, 0.628, 7.665], [4.014, 10.794, 8.649], [1.32, 10.026, 3.251], [4.232, 13.401, 11.509], [5.57, 10.746, 1.964], [13.477, 8.673, 3.771], [2.206, 12.622, 5.881], [3.886, 2.965, 1.717], [7.223, 6.553, 5.428], [9.418, 6.372, 6.192], [11.391, 8.713, 2.681], [0.805, 12.179, 4.057], [7.509, 7.97, 3.593], [4.925, 0.885, 1.941], [2.808, 0.59, 12.948], [7.766, 12.23, 9.073], [6.665, 2.273, 7.361], [0.083, 6.119, 6.302], [2.669, 2.624, 5.426], [5.708, 3.968, 8.695], [2.75, 10.445, 6.633], [0.657, 13.361, 7.484], [4.157, 3.325, 10.321], [9.47, 9.349, 3.927], [5.42, 4.721, 2.289], [3.098, 11.455, 10.741], [5.681, 0.516, 4.103], [1.543, 0.967, 8.955], [3.157, 2.912, 13.468]], "Te": [[4.034, 5.731, 7.745], [10.326, 8.815, 6.343], [9.463, 13.333, 7.552], [7.239, 10.476, 0.018], [0.429, 4.723, 8.479], [7.433, 5.727, 9.549], [11.547, 8.864, 10.879], [1.256, 4.361, 12.836], [4.62, 6.877, 1.268], [10.682, 12.559, 11.676], [7.856, 4.042, 1.498], [10.642, 3.178, 7.632], [7.081, 0.591, 0.644], [0.699, 6.642, 2.646], [10.561, 1.347, 3.163], [11.478, 10.048, 0.574], [5.36, 3.68, 12.501], [8.206, 1.872, 10.995], [11.568, 4.807, 11.319], [12.444, 11.847, 4.807], [1.643, 2.612, 3.048], [8.084, 9.811, 9.642], [5.043, 7.851, 11.561], [13.587, 1.497, 10.482], [1.454, 8.199, 9.417], [11.977, 4.651, 1.04], [1.405, 8.415, 13.384], [8.692, 7.104, 13.181], [9.203, 11.886, 3.535], [13.183, 0.945, 6.134], [12.806, 4.301, 5.032], [13.064, 0.21, 0.541], [6.32, 10.773, 5.889]]}}, "structure_relaxed_by_dft": {"cubic_cell_side_angstrom": 13.892, "positions_angstrom": {"Ge": [[11.946, 6.615, 9.251], [10.74, 2.086, 0.562], [6.373, 7.231, 7.696], [3.657, 4.804, 5.311], [8.334, 6.536, 1.459], [0.958, 2.563, 7.088], [0.503, 9.761, 7.491], [6.54, 12.148, 3.766], [9.489, 11.933, 0.774], [5.458, 8.985, 9.262], [3.539, 9.837, 12.471], [6.848, 2.532, 4.956], [2.019, 6.622, 4.846], [3.741, 1.107, 9.615], [12.945, 8.286, 6.078], [8.953, 3.276, 3.854], [3.518, 10.948, 0.865], [6.167, 12.4, 12.628], [0.688, 11.7, 10.848], [0.504, 13.793, 12.229], [3.17, 13.372, 1.054], [8.046, 13.214, 11.182], [11.587, 6.725, 13.081], [1.091, 13.831, 2.316], [0.949, 10.609, 0.872], [8.702, 1.685, 8.422], [3.056, 8.921, 4.629], [9.814, 5.556, 8.309], [3.779, 0.503, 5.564], [5.638, 12.286, 7.94], [2.49, 5.217, 10.534], [13.381, 11.69, 8.683], [0.098, 9.349, 11.224], [5.179, 8.688, 3.179], [10.946, 11.214, 9.155], [10.584, 6.303, 2.369]], "Si": [[5.879, 4.713, 4.502], [10.376, 5.188, 4.444], [4.973, 0.653, 7.613], [3.933, 10.749, 8.646], [1.282, 9.958, 3.174], [4.262, 13.439, 11.374], [5.64, 10.716, 1.969], [13.336, 8.611, 3.719], [2.19, 12.573, 5.822], [3.874, 2.915, 1.696], [7.096, 6.587, 5.312], [9.257, 6.32, 6.117], [11.288, 8.631, 2.584], [0.757, 12.11, 4.021], [7.468, 7.871, 3.412], [4.929, 0.85, 1.926], [2.769, 0.558, 12.868], [7.702, 12.179, 9.084], [6.643, 2.263, 7.336], [0.034, 6.077, 6.185], [2.609, 2.618, 5.363], [5.756, 4.004, 8.649], [2.731, 10.395, 6.58], [0.66, 13.328, 7.442], [4.185, 3.368, 10.261], [9.359, 9.312, 3.815], [5.354, 4.689, 2.237], [3.071, 11.48, 10.703], [5.671, 0.535, 4.079], [1.478, 1.064, 8.877], [3.138, 2.859, 13.377]], "Te": [[4.056, 5.821, 7.708], [10.169, 8.782, 6.28], [9.455, 13.182, 7.517], [7.597, 9.956, 0.568], [0.385, 4.768, 8.384], [7.552, 5.408, 9.775], [11.441, 8.834, 10.813], [1.241, 4.346, 12.759], [4.453, 6.854, 1.324], [10.585, 12.516, 11.543], [7.768, 3.906, 1.451], [10.637, 3.15, 7.599], [6.997, 0.352, 0.57], [0.739, 6.601, 2.584], [10.536, 1.347, 3.167], [11.507, 10.063, 0.545], [5.374, 3.59, 12.467], [8.231, 1.922, 10.937], [11.772, 4.862, 11.214], [12.363, 11.702, 4.912], [1.573, 2.714, 2.98], [7.939, 9.787, 9.802], [5.008, 7.865, 11.584], [13.404, 1.489, 10.402], [1.52, 8.201, 9.351], [12.001, 4.543, 0.987], [1.311, 8.329, 13.316], [8.873, 6.95, 12.853], [9.2, 11.915, 3.619], [13.045, 0.939, 6.069], [12.715, 4.276, 4.849], [12.925, 0.14, 0.595], [6.285, 10.683, 5.938]]}}, "run_times": ["melt and quench on a learned NEP in LAMMPS, and an anneal on PET-MAD-S 1.6, 6 runs (100 atoms): 1,114 to 1,478 s each on 4 vCPUs (AMD EPYC).", "r²SCAN+rVV10 relaxation in VASP, 6 runs (100 atoms): 344 to 634 s each on 16 vCPUs (AMD EPYC, Intel Xeon).", "r²SCAN response to a field in VASP, with no result, 2 runs: 51 to 75 s each on 16 vCPUs (AMD EPYC, Intel Xeon).", "r²SCAN+rVV10 elastic constants in VASP, 6 runs (100 atoms): 597 to 1,313 s each on 16 vCPUs (AMD EPYC, Intel Xeon).", "HSE06 levels in VASP, 4 runs (100 atoms): 93 to 219 s each on 16 vCPUs (AMD EPYC, Intel Xeon).", "r²SCAN optical spectrum in VASP, 4 runs (100 atoms): 392 to 756 s each on 16 vCPUs (AMD EPYC, Intel Xeon).", "r²SCAN response to a field in VASP, 2 runs (100 atoms): 1,953 to 2,596 s each on 16 vCPUs (AMD EPYC, Intel Xeon).", "r²SCAN+rVV10 force constants in VASP, 2 runs (100 atoms): 457 to 563 s each on 16 vCPUs (AMD EPYC, Intel Xeon)."]}